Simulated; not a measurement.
{"formula": "CaAs2O6", "space_group": "P-31m", "property": "pair of antisites", "of": {"defect": "As and Ca on each other's sites", "charge": 0}, "method": {"name": "r²SCAN supercell, relaxed in a fixed cell", "program": "dft", "known_error": "It wasn't checked against measurement; in our tests larger cells changed it by up to 0.52 eV, and may change it by more where the two atoms aren't neighbours or leave their sites."}, "notes": ["Two nearby atoms of unlike elements, from among As and Ca, were exchanged in a supercell of 108 atoms that repeats every 10.9 Å, and all atoms were relaxed in the fixed cell.", "Only the neutral defect was calculated, though in a crystal with a gap a charged one may cost less.", "The remaining notes are on the crystal's structure and ground state.", "The gap in r²SCAN is typically 20 to 30% too narrow, by our tests."], "caution": "Some of these results are doubtful; see the notes after them.", "structure": {"cell": {"a": 4.841, "c": 5.098}, "sites": [["Ca", "1a", 0, 0, 0], ["As", "2d", "1/3", "2/3", 0.5], ["O", "6k", 0.3769, 0, 0.2981]], "relaxed_in": "r²SCAN", "starting_structure": "a calculated one from the Materials Project"}, "values": {"energy_to_exchange_two_nearby_atoms_eV": 8.32}, "ground_state": {"method": "r²SCAN", "program": "dft", "energy_above_hull_meV_per_atom": 0, "magnetic_order": "none"}, "notes_on_the_results": {"notes": ["The pair is As–Ca (3.78 Å), whose exchange takes 8.32 eV.", "The mean distance to the atoms that were nearest to each site goes from 1.84 to 2.23 Å with Ca on As's site (6 O, which end at 2.15 to 2.32 Å) and from 2.37 to 2.13 Å with As on Ca's site (6 O, which end at 1.62 to 3.03 Å). Those atoms are each site's nearest before the swap, and needn't be so afterwards. The distances that shorten by 0.4 Å or more, to under 3.6 Å, are 1 As–O from 2.37 to 1.62 Å, 3 As–O from 2.37 to 1.76 Å, 1 Ca–O from 3.38 to 2.91 Å, 2 As–As from 3.78 to 3.28 Å, 1 As–O from 3.38 to 2.92 Å, 1 As–O from 4.02 to 3.47 Å and 7 more, which may include new bonds. In all, 1 As and 2 O move by 0.6 to 1.1 Å.", "The crystal's gap in r²SCAN is 4.49 eV, and the swap leaves 18.0 electrons in it, about 0.9 eV above the valence band (from 0.4 to 1.4 eV in this cell). Its empty levels lie down to about 0.3 eV under the conduction band, and further filled levels lie up to about 0.3 eV above the valence band.", "One Ca lies 7.0 Å away, about as far as the supercell reaches, yet its bond to one O, which is 4.7 Å from the defect, goes from 2.37 to 2.48 Å. So the distortion may be that of the defect and its copies together, and a lone one's may differ. A learned potential (PET-OMat) gave DFT its first guess, and found no other low minimum by pushing the atoms around this pair, leaving aside any in which it goes back."]}, "run_times": {"this_property": ["The learned potential PET-OMat, relaxations of a supercell with an antisite pair (108 atoms, 1 defect position): 1.8 min on 16 vCPUs (Intel Xeon).", "r²SCAN relaxation in a fixed cell, 2 runs (108 atoms, 2×2×2 k-mesh): 1.9 min (6 steps) and 5.6 min (14 steps) on 16 vCPUs (Intel Xeon).", "r²SCAN single point, 3 runs (108 atoms): from 2.4 min (2×2×2 k-mesh, spin-polarised) to 3.5 min (3×3×3 k-mesh) on 16 vCPUs (Intel Xeon), summing to 8.2 min.", "r²SCAN single point, 2 runs (9 atoms): 5 s (96 k-points) and 6 s (324 k-points) on 4 vCPUs (Intel Xeon).", "Together these used 4.7 vCPU-hours.", "Its runs, timed or not, include those on the perfect crystal."]}}